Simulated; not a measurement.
{"formula": "PbMnPtO6", "space_group": "P-31c", "property": "electric field gradients and quadrupole couplings", "method": {"name": "r²SCAN", "program": "dft", "known_error": "In our tests on 74 crystals, none a known magnet or with a U, 83 quadrupole couplings lay typically 10% from the measured ones, but small ones can be far off, and in four salts with nearly degenerate d orbitals Fe's Mössbauer splittings were mostly 1.6 to 3 times too large."}, "notes": ["The gradients are for atoms at rest. Vzz is the tensor's principal value of largest size. A coupling is the size of eQVzz/h, for the isotope's tabulated quadrupole moment Q (Stone, IAEA, INDC(NDS)-0833, 2021).", "Spin–orbit coupling is left out, which can move the gradients at and beside Pb and Pt. In our tests it moved some heavy elements' by next to nothing, and Bi's in Bi₂Se₃ by over half.", "We haven't compared a gradient at Pb with measurement, so the known error doesn't cover it.", "The gradients are those of the magnetic state, whose order, uneven filling of the orbitals or slight distortion can give a site a gradient or an asymmetry that the structure's symmetry forbids. Where it makes a site's atoms differ, the largest is given. An NQR line leaves out the hyperfine field of that order, which would split it.", "The remaining notes are on the crystal's structure and ground state.", "r²SCAN can choose the wrong magnetic order, or give one to a crystal that really has none."], "caution": "The crystal's structure or ground state is in some doubt; see the notes after the results.", "structure": {"cell": {"a": 5.069, "c": 9.259}, "sites": [["Pb", "2b", 0, 0, 0], ["Mn", "2c", "1/3", "2/3", 0.25], ["Pt", "2d", "2/3", "1/3", 0.25], ["O", "12i", 0.015, 0.3688, 0.1353]], "relaxed_in": "r²SCAN", "starting_structure": "a calculated one from the Alexandria database"}, "values": {"sites": {"Pb": {"Vzz_1e21_V_per_m2": -4.96, "asymmetry": 0.04}, "Mn": {"Vzz_1e21_V_per_m2": 0.33, "asymmetry": 0.11, "Vzz_axis": "along c", "isotope": "55Mn", "quadrupole_coupling_size_MHz": 2.66, "highest_NQR_line_MHz": 0.795}, "Pt": {"Vzz_1e21_V_per_m2": null}, "O": {"Vzz_1e21_V_per_m2": -12.7, "asymmetry": 0.48, "isotope": "17O", "quadrupole_coupling_size_MHz": 7.89, "highest_NQR_line_MHz": 2.27}}}, "ground_state": {"method": "r²SCAN", "program": "dft", "energy_above_hull_meV_per_atom": 43, "magnetic_order": "antiferromagnetic"}, "notes_on_the_results": {"notes": ["In 10²¹ V/m², Vzz comes out as −1.77 (asymmetry 0.02) at Pt. That isn't given as a value, since it's what is left of large parts that cancel, on which our codes have disagreed.", "By Löwdin's projections, Mn's d orbitals hold 5.00 electrons, and dxy + dx²−y² − (dxz + dyz)/2 − dz² is 0.00, with z along the axis of Vzz. These counts move charge from anions to cations, so they compare only between sites with like neighbours, and to about 0.03 electron. A positive imbalance makes Vzz more positive, but uneven p orbitals, which aren't counted, often outweigh it.", "The remaining notes are on the crystal's structure and ground state.", "The ground state's band edges weren't searched for again with spin–orbit coupling, so its gap with that may be too wide.", "Without a U, the gap in r²SCAN of a compound with moments on an open d shell can be several times too narrow."]}, "run_times": {"this_property": ["r²SCAN single point with electric field gradients (36 atoms, 300 k-points, spin-polarised): 55 s on 16 vCPUs (AMD EPYC).", "r²SCAN single point (36 atoms, 300 k-points, spin-polarised): 72 s on 16 vCPUs (AMD EPYC).", "Together these used 34 vCPU-minutes."]}}